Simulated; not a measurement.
{"subject": "Diffusion of Sb along the Σ3 (111)[1-10] symmetric tilt boundary of Mo (bcc)", "series": ["Solutes and the host's own atoms diffusing along the Σ3 (111)[1-10] symmetric tilt boundary of Mo (bcc), in which the moving element changes", "Diffusion of Sb along grain boundaries of Mo (bcc), in which the boundary changes", "Diffusion of Sb along the Σ3 (111)[1-10] symmetric tilt boundary of metals, in which the host changes"], "method": "Plane-wave PAW r²SCAN, at a cutoff of 450 eV, with no spin–orbit coupling, zero-point energy, tunnelling or entropy. The periodic cell has 120 sites and one defect, 8.9 Å from its images. Its size is fixed, as are the atoms at its second boundary, 13.9 Å away. The perfect crystal's cell has 128 sites, and meshes that are about as dense. A learned potential proposed the defect's forms and the hops between them, some of several atoms at once, within about 4.5 Å of the boundary. An optimiser of ours then relaxed on r²SCAN's forces the forms that might be lowest, and the forms and saddles of the lowest routes, aiming at 0.03 eV/Å, on 6 k-points and with a Gaussian smearing of 0.25 eV. Those runs had no spin. Hops in which atoms pass from site to site in a ring round the cell were left out. Each relaxed hop was traced from end to end, in steps that move no atom by more than about 1 Å, so a short one may have no points but its ends and its top. No frequencies were calculated. Each energy is a single point on 30 k-points, with a search for lower electronic states, extrapolated from a smearing of 0.15 eV. There the program solves a few k-points and interpolates to the rest, and the search's trials take a coarser mesh. The other methods are such single points on r²SCAN's deciding structures, on 30 k-points, scaled to their own volume of Mo: PBEsol (300 eV, lengths × 0.9932) and RPBE (300 eV, lengths × 1.008). Lengths, charges and moments are r²SCAN's. A route is a chain of hops that carries Sb on without end, at least partly along the named direction, and its migration barrier is its highest point over that defect's lowest form. A guest and its vacancy or extra atom travel together, within about half the cell's width, so routes on which they part are left out. Each activation energy counts from the lowest state in its own cell, so where the boundary binds the mover it can have a higher one than the crystal and still carry more. An activation energy adds the cost of forming that defect from the lowest state of Sb in the same cell, with the host's atoms taken from or given to the perfect crystal.", "known_errors": "In random cases without a gap, a second search, twice as hard and on another potential, changed the easiest direction's value by 0.03 eV on average (2% of the mean value), and by over 0.1 eV in 4 of 32, and the other direction's by 0.02 eV on average (1% of the mean value), and by over 0.1 eV in 3 of 32. In tests, mostly of metals' grain boundaries, a new search in a cell of about twice the area changed the easiest direction's value by 0.15 eV on average (8% of the mean value), and by over 0.1 eV in 7 of 12, and the other direction's by 0.13 eV on average (6% of the mean value), and by over 0.1 eV in 3 of 11. One ordered boundary or interface at 0 K isn't a real one, which is more disordered and has many routes.", "lab_check": "This sort missed its lab check, of activation energies in metals. Differences between guests in one metal were off by 0.41 eV, or 148% of their measured size. Differences between metals' self-diffusion were off by 0.50 eV, or 54% of their measured size. Most guests' measurements are of the triple product, which includes segregation, and were compared with the route's top over the guest in the perfect crystal. The median of three of our higher-energy boundaries stood for a polycrystal. Each was taken in its easiest direction, though a real polycrystal needs the harder ones too.", "clean_boundary": {"method": "r²SCAN", "crystal": "bcc", "sigma": 3, "disorientation_deg": 60.0, "energy_J_m2": 2.026, "excess_volume_A": 0.26, "work_of_separation_J_m2": 4.41, "roomiest_hole_radius_A": 2.1, "roomiest_hole_radius_in_the_bulk_A": 1.76, "repeat_in_coincidence_cells": 1, "found_by": "A search of 2,861 trials on interatomic potentials, ranked by the learned PET-MAD, varied the grains' slide, the boundary's number of atoms and its repeat, at the crystal's composition. r²SCAN relaxed the lowest candidates, and this is the lowest of those that ended soundly, or the simplest that ties with it. Another form lies within 3% of its energy."}, "in_the_perfect_crystal": [{"defect": "Sb on a site", "searched": {"PET-MAD": {"starts": 5, "forms": 1}, "r²SCAN": {"forms": 1}}, "forms": [{"form": "A", "Sb": {"neighbours_A": {"Mo": [2.79, 2.79, 2.79, 2.8, 2.8, 2.8, 2.8, 2.8, 3.15, 3.15, 3.15, 3.15, 3.15, 3.15]}, "next_atom_beyond_those_A": 4.47, "Voronoi_volume_A3": 16.5, "from_the_nearest_Mo_site_A": 0.0, "Bader_charge_e": -0.5}, "over_the_lowest_form_eV": {"r²SCAN": 0.0}}], "lowest_form_over_the_lowest_state_of_Sb_here_eV": {"r²SCAN": 0.0, "PBEsol": 0.0, "RPBE": 0.0}}, {"defect": "Sb in place of Mo, with one Mo vacancy", "searched": {"PET-MAD": {"starts": 25, "forms": 6, "paths": 13}, "r²SCAN": {"forms": 3, "paths": 3}}, "forms": [{"form": "A", "Sb": {"neighbours_A": {"Mo": [2.74, 2.74, 2.74, 2.87, 2.87, 2.87, 2.99, 3.0, 3.0, 3.0, 3.3, 3.3, 3.3]}, "next_atom_beyond_those_A": 4.23, "Voronoi_volume_A3": 18.6, "from_the_nearest_Mo_site_A": 0.27, "Bader_charge_e": -0.47}, "emptiest_Mo_site_before_it_was_emptied": {"neighbours_A": {"Mo": [2.73, 2.73, 2.73, 2.73, 2.73, 2.73, 2.73, 2.73, 3.15, 3.15, 3.15, 3.15, 3.15, 3.15]}, "next_atom_beyond_those_A": 4.46, "Voronoi_volume_A3": 15.6}, "nearest_atom_to_that_site_now_A": 2.46, "Sb_to_that_A": 2.46, "over_the_lowest_form_eV": {"r²SCAN": 0.0}}, {"form": "B", "Sb": {"neighbours_A": {"Mo": [2.79, 2.8, 2.8, 2.8, 2.8, 2.8, 2.81, 2.81, 3.13, 3.13, 3.14, 3.14, 3.17, 3.17]}, "next_atom_beyond_those_A": 4.46, "Voronoi_volume_A3": 16.5, "from_the_nearest_Mo_site_A": 0.02, "Bader_charge_e": -0.5}, "emptiest_Mo_site_before_it_was_emptied": {"neighbours_A": {"Mo": [2.73, 2.73, 2.73, 2.73, 2.73, 2.73, 2.73, 2.73, 3.15, 3.15, 3.15, 3.15, 3.15, 3.15]}, "next_atom_beyond_those_A": 4.46, "Voronoi_volume_A3": 15.6}, "nearest_atom_to_that_site_now_A": 2.68, "Sb_to_that_A": 4.43, "over_the_lowest_form_eV": {"r²SCAN": 0.73}}], "lowest_form_over_the_lowest_state_of_Sb_here_eV": {"r²SCAN": 2.29, "PBEsol": 2.25, "RPBE": 2.04}, "main_hops": [{"hop": 1, "between_forms": ["A", "A"], "atoms_that_move_A": [["Sb", 2.19]], "Sb_at_the_top": {"neighbours_A": {"Mo": [2.71, 2.71, 2.71, 2.71, 2.71, 2.71]}, "next_atom_beyond_those_A": 3.42, "Voronoi_volume_A3": 20.2, "Bader_charge_e": -0.32}, "top_over_its_two_ends_eV": {"r²SCAN": [0.67, 0.67]}, "top_over_the_lowest_form_eV": {"r²SCAN": 0.67}}, {"hop": 2, "between_forms": ["A", "B"], "atoms_that_move_A": [["Mo", 2.68]], "Mo_at_the_top": {"neighbours_A": {"Mo": [2.62, 2.68, 2.68, 2.7, 2.7, 2.79, 3.18, 3.18], "Sb": [3.1]}, "next_atom_beyond_those_A": 3.57, "Voronoi_volume_A3": 19.2, "Bader_charge_e": 0.12}, "top_over_its_two_ends_eV": {"r²SCAN": [1.89, 1.16]}, "top_over_the_lowest_form_eV": {"r²SCAN": 1.89}}], "lowest_route_in_any_direction": {"hops_in_a_repeat": 7, "repeat_A": 2.74, "highest_hop": 2, "migration_barrier_eV": {"r²SCAN": 1.89, "PBEsol": 1.77, "RPBE": 1.7}}}, {"defect": "Sb as an interstitial, or on a site beside an interstitial Mo atom", "not_calculated": "The learned potential put this defect's forms, and any routes that it found, over 1 eV above another's."}], "at_the_boundary": [{"defect": "Sb on a site", "searched": {"PET-MAD": {"starts": 25, "forms": 9}, "r²SCAN": {"forms": 1}}, "forms": [{"form": "A", "Sb": {"height_A": 0.01, "neighbours_A": {"Mo": [2.84, 2.84, 2.88, 2.89, 2.89, 2.9, 2.95, 2.96, 3.16, 3.17, 3.25, 3.27, 3.34, 3.35]}, "next_atom_beyond_those_A": 4.45, "Voronoi_volume_A3": 19.1, "from_the_nearest_Mo_site_A": 0.0, "Bader_charge_e": -0.44}, "over_the_lowest_form_eV": {"r²SCAN": 0.0}}], "lowest_form_over_the_lowest_state_of_Sb_here_eV": {"r²SCAN": 0.0, "PBEsol": 0.0, "RPBE": 0.0}}, {"defect": "Sb in place of Mo, with one Mo vacancy", "searched": {"PET-MAD": {"starts": 261, "forms": 255, "paths": 245}, "r²SCAN": {"forms": 35, "paths": 25, "further_tops_looked_at": 13}}, "forms": [{"form": "A", "Sb": {"height_A": 1.44, "neighbours_A": {"Mo": [2.79, 2.8, 2.82, 2.85, 2.85, 2.88, 3.04, 3.09, 3.23, 3.26, 3.42]}, "next_atom_beyond_those_A": 3.56, "Voronoi_volume_A3": 19.7, "from_the_nearest_Mo_site_A": 0.63, "Bader_charge_e": -0.42}, "emptiest_Mo_site_before_it_was_emptied": {"height_A": 1.22, "neighbours_A": {"Mo": [2.44, 2.57, 2.66, 2.67, 2.67, 2.74, 2.83, 2.96, 3.05, 3.05, 3.05]}, "next_atom_beyond_those_A": 3.89, "Voronoi_volume_A3": 15.4}, "nearest_atom_to_that_site_now_A": 2.2, "Sb_to_that_A": 2.2, "host_atoms_well_off_their_sites": 3, "over_the_lowest_form_eV": {"r²SCAN": 0.0}}, {"form": "B", "Sb": {"height_A": 1.4, "neighbours_A": {"Mo": [2.78, 2.78, 2.83, 2.83, 2.87, 2.88, 3.01, 3.08, 3.28, 3.34, 3.37]}, "next_atom_beyond_those_A": 3.52, "Voronoi_volume_A3": 19.7, "from_the_nearest_Mo_site_A": 0.75, "Bader_charge_e": -0.42}, "emptiest_Mo_site_before_it_was_emptied": {"height_A": 1.22, "neighbours_A": {"Mo": [2.44, 2.57, 2.66, 2.67, 2.67, 2.74, 2.83, 2.96, 3.05, 3.05, 3.05]}, "next_atom_beyond_those_A": 3.89, "Voronoi_volume_A3": 15.4}, "nearest_atom_to_that_site_now_A": 2.07, "Sb_to_that_A": 2.07, "host_atoms_well_off_their_sites": 3, "over_the_lowest_form_eV": {"r²SCAN": 0.04}}, {"form": "C", "Sb": {"height_A": 1.38, "neighbours_A": {"Mo": [2.78, 2.78, 2.83, 2.83, 2.87, 2.88, 3.01, 3.08, 3.29, 3.36, 3.36]}, "next_atom_beyond_those_A": 3.5, "Voronoi_volume_A3": 19.7, "from_the_nearest_Mo_site_A": 0.79, "Bader_charge_e": -0.42}, "emptiest_Mo_site_before_it_was_emptied": {"height_A": 1.21, "neighbours_A": {"Mo": [2.44, 2.57, 2.66, 2.67, 2.67, 2.73, 2.87, 2.95, 3.05, 3.05, 3.05]}, "next_atom_beyond_those_A": 3.91, "Voronoi_volume_A3": 15.4}, "nearest_atom_to_that_site_now_A": 2.02, "Sb_to_that_A": 2.02, "host_atoms_well_off_their_sites": 3, "over_the_lowest_form_eV": {"r²SCAN": 0.05}}, {"form": "D", "Sb": {"height_A": 1.33, "neighbours_A": {"Mo": [2.78, 2.78, 2.83, 2.83, 2.87, 2.87, 3.01, 3.08, 3.28, 3.34, 3.37]}, "next_atom_beyond_those_A": 3.53, "Voronoi_volume_A3": 19.7, "from_the_nearest_Mo_site_A": 0.81, "Bader_charge_e": -0.42}, "emptiest_Mo_site_before_it_was_emptied": {"height_A": 1.21, "neighbours_A": {"Mo": [2.44, 2.57, 2.66, 2.67, 2.67, 2.73, 2.87, 2.95, 3.05, 3.05, 3.05]}, "next_atom_beyond_those_A": 3.91, "Voronoi_volume_A3": 15.4}, "nearest_atom_to_that_site_now_A": 2.01, "Sb_to_that_A": 2.01, "over_the_lowest_form_eV": {"r²SCAN": 0.22}}, {"form": "E", "Sb": {"height_A": 1.08, "neighbours_A": {"Mo": [2.74, 2.74, 2.75, 2.83, 2.85, 2.93, 2.95, 3.01, 3.11, 3.19, 3.29, 3.36, 3.38]}, "next_atom_beyond_those_A": 3.62, "Voronoi_volume_A3": 18.2, "from_the_nearest_Mo_site_A": 0.85, "Bader_charge_e": -0.38}, "emptiest_Mo_site_before_it_was_emptied": {"height_A": 1.21, "neighbours_A": {"Mo": [2.44, 2.57, 2.66, 2.67, 2.67, 2.73, 2.87, 2.95, 3.05, 3.05, 3.05]}, "next_atom_beyond_those_A": 3.91, "Voronoi_volume_A3": 15.4}, "nearest_atom_to_that_site_now_A": 2.16, "Sb_to_that_A": 4.94, "host_atoms_well_off_their_sites": 2, "over_the_lowest_form_eV": {"r²SCAN": 0.59}}, {"form": "F", "Sb": {"height_A": 1.34, "neighbours_A": {"Mo": [2.57, 2.59, 2.76, 2.82, 2.85, 2.94, 2.95, 2.96, 2.97, 3.01, 3.03]}, "next_atom_beyond_those_A": 4.04, "Voronoi_volume_A3": 16.9, "from_the_nearest_Mo_site_A": 0.14, "Bader_charge_e": -0.64}, "emptiest_Mo_site_before_it_was_emptied": {"height_A": 1.21, "neighbours_A": {"Mo": [2.44, 2.57, 2.66, 2.67, 2.67, 2.73, 2.87, 2.95, 3.05, 3.05, 3.05]}, "next_atom_beyond_those_A": 3.91, "Voronoi_volume_A3": 15.4}, "nearest_atom_to_that_site_now_A": 1.9, "Sb_to_that_A": 4.41, "host_atoms_well_off_their_sites": 1, "over_the_lowest_form_eV": {"r²SCAN": 0.78}}, {"form": "G", "Sb": {"height_A": 1.33, "neighbours_A": {"Mo": [2.77, 2.82, 2.87, 2.98, 3.0, 3.05, 3.11, 3.21, 3.22, 3.23, 3.32, 3.38, 3.39, 3.41, 3.46]}, "next_atom_beyond_those_A": 3.69, "Voronoi_volume_A3": 19.9, "from_the_nearest_Mo_site_A": 0.66, "Bader_charge_e": -0.32}, "emptiest_Mo_site_before_it_was_emptied": {"height_A": 1.91, "neighbours_A": {"Mo": [2.66, 2.67, 2.67, 2.73, 2.74, 2.75, 2.77, 3.12, 3.18, 3.18, 3.19, 3.19, 3.31]}, "next_atom_beyond_those_A": 3.83, "Voronoi_volume_A3": 17.0}, "nearest_atom_to_that_site_now_A": 1.52, "Sb_to_that_A": 4.44, "host_atoms_well_off_their_sites": 2, "over_the_lowest_form_eV": {"r²SCAN": 0.95}}], "lowest_form_over_the_lowest_state_of_Sb_here_eV": {"r²SCAN": 0.88, "PBEsol": 0.69, "RPBE": 0.71}, "main_hops": [{"hop": 1, "between_forms": ["F", "D"], "atoms_that_move_A": [["Sb", 1.95], ["Mo", 1.9]], "Sb_at_the_top": {"height_A": 1.35, "neighbours_A": {"Mo": [2.61, 2.61, 2.72, 2.78, 2.81, 2.85, 2.85, 3.05, 3.15]}, "next_atom_beyond_those_A": 3.52, "Voronoi_volume_A3": 17.9, "Bader_charge_e": -0.58}, "top_over_its_two_ends_eV": {"r²SCAN": [0.14, 0.71]}, "top_over_the_lowest_form_eV": {"r²SCAN": 0.93}}, {"hop": 2, "between_forms": ["one that isn't listed", "E"], "atoms_that_move_A": [["Mo", 2.44], ["Mo", 2.44], ["Mo", 0.86]], "Mo_at_the_top": {"height_A": 1.32, "neighbours_A": {"Mo": [2.5, 2.51, 2.63, 2.74, 2.81, 2.95, 2.97, 2.97, 3.17, 3.23], "Sb": [2.82]}, "next_atom_beyond_those_A": 3.8, "Voronoi_volume_A3": 16.4, "Bader_charge_e": -0.1}, "top_over_the_lowest_form_eV": {"r²SCAN": 1.15}}, {"hop": 3, "between_forms": ["G", "E"], "atoms_that_move_A": [["Mo", 1.96], ["Mo", 1.22], ["Mo", 1.2], ["Mo", 0.87], ["Mo", 0.84]], "Mo_at_the_top": {"height_A": 1.38, "neighbours_A": {"Mo": [2.63, 2.64, 2.68, 2.69, 2.78, 2.79, 2.94, 2.95]}, "next_atom_beyond_those_A": 3.33, "Voronoi_volume_A3": 17.9, "Bader_charge_e": 0.07}, "top_over_its_two_ends_eV": {"r²SCAN": [0.21, 0.57]}, "top_over_the_lowest_form_eV": {"r²SCAN": 1.16}}], "lowest_route_along_[1-10]": {"hops_in_a_repeat": 7, "repeat_A": {"[1-10]": 2.23, "[11-2]": 3.86}, "highest_hop": 3, "migration_barrier_eV": {"r²SCAN": 1.16, "PBEsol": 1.07, "RPBE": 1.04}}, "lowest_route_along_[11-2]": {"hops_in_a_repeat": 7, "repeat_A": {"[1-10]": 2.23, "[11-2]": 3.86}, "highest_hop": 3, "migration_barrier_eV": {"r²SCAN": 1.16, "PBEsol": 1.07, "RPBE": 1.04}}}, {"defect": "Sb as an interstitial, or on a site beside an interstitial Mo atom", "searched": {"PET-MAD": {"starts": 208, "forms": 64, "paths": 1078}, "r²SCAN": {"forms": 9, "paths": 8, "further_tops_looked_at": 8}}, "forms": [{"form": "A", "Sb": {"height_A": 2.7, "neighbours_A": {"Mo": [2.72, 2.74, 2.75, 2.94, 2.94, 2.96, 2.96, 3.05, 3.09, 3.12, 3.13, 3.27, 3.28]}, "next_atom_beyond_those_A": 3.67, "Voronoi_volume_A3": 18.5, "from_the_nearest_Mo_site_A": 0.33, "Bader_charge_e": -0.44}, "Mo_atom_farthest_off_a_site": {"height_A": 0.36, "neighbours_A": {"Mo": [2.34, 2.5, 2.64, 2.67, 2.7, 2.78, 2.8, 2.89, 2.98, 3.01, 3.05]}, "next_atom_beyond_those_A": 3.39, "Voronoi_volume_A3": 14.7, "from_the_nearest_Mo_site_A": 1.59}, "Sb_to_that_A": 3.67, "host_atoms_well_off_their_sites": 4, "over_the_lowest_form_eV": {"r²SCAN": 0.0}}, {"form": "B", "Sb": {"height_A": 2.68, "neighbours_A": {"Mo": [2.72, 2.72, 2.76, 2.94, 2.94, 2.97, 2.99, 3.0, 3.1, 3.14, 3.17, 3.24, 3.25]}, "next_atom_beyond_those_A": 3.61, "Voronoi_volume_A3": 18.5, "from_the_nearest_Mo_site_A": 0.39, "Bader_charge_e": -0.44}, "Mo_atom_farthest_off_a_site": {"height_A": 0.37, "neighbours_A": {"Mo": [2.34, 2.51, 2.65, 2.67, 2.71, 2.79, 2.81, 2.86, 2.99, 3.02, 3.04]}, "next_atom_beyond_those_A": 3.45, "Voronoi_volume_A3": 14.8, "from_the_nearest_Mo_site_A": 1.56}, "Sb_to_that_A": 3.61, "host_atoms_well_off_their_sites": 4, "over_the_lowest_form_eV": {"r²SCAN": 0.02}}, {"form": "C", "Sb": {"height_A": 2.67, "neighbours_A": {"Mo": [2.72, 2.72, 2.77, 2.94, 2.95, 2.97, 2.98, 3.02, 3.08, 3.16, 3.18, 3.23, 3.23]}, "next_atom_beyond_those_A": 3.61, "Voronoi_volume_A3": 18.5, "from_the_nearest_Mo_site_A": 0.4, "Bader_charge_e": -0.44}, "Mo_atom_farthest_off_a_site": {"height_A": 0.36, "neighbours_A": {"Mo": [2.34, 2.51, 2.65, 2.67, 2.71, 2.79, 2.82, 2.85, 2.99, 3.03, 3.04]}, "next_atom_beyond_those_A": 3.47, "Voronoi_volume_A3": 14.8, "from_the_nearest_Mo_site_A": 1.56}, "Sb_to_that_A": 3.61, "host_atoms_well_off_their_sites": 4, "over_the_lowest_form_eV": {"r²SCAN": 0.03}}, {"form": "D", "Sb": {"height_A": 0.0, "neighbours_A": {"Mo": [2.72, 2.74, 2.75, 2.94, 2.94, 2.96, 2.97, 3.06, 3.08, 3.12, 3.13, 3.27, 3.28]}, "next_atom_beyond_those_A": 3.67, "Voronoi_volume_A3": 18.5, "from_the_nearest_Mo_site_A": 0.23, "Bader_charge_e": -0.44}, "Mo_atom_farthest_off_a_site": {"height_A": 0.0, "neighbours_A": {"Mo": [2.34, 2.34, 2.63, 2.64, 2.82, 2.82, 2.94, 2.94, 2.95, 2.95], "Sb": [2.72]}, "next_atom_beyond_those_A": 3.89, "Voronoi_volume_A3": 14.3, "from_the_nearest_Mo_site_A": 1.91}, "Sb_to_that_A": 2.72, "host_atoms_well_off_their_sites": 1, "over_the_lowest_form_eV": {"r²SCAN": 0.15}}, {"form": "E", "Sb": {"height_A": 2.68, "neighbours_A": {"Mo": [2.47, 2.47, 2.76, 2.77, 2.77, 2.83, 2.83, 2.86, 2.88, 2.93, 2.95]}, "next_atom_beyond_those_A": 3.87, "Voronoi_volume_A3": 15.3, "from_the_nearest_Mo_site_A": 0.79, "Bader_charge_e": -0.54}, "Mo_atom_farthest_off_a_site": {"height_A": 0.21, "neighbours_A": {"Mo": [2.44, 2.63, 2.66, 2.68, 2.83, 2.86, 2.89, 2.95, 2.96, 2.98], "Sb": [2.47]}, "next_atom_beyond_those_A": 3.58, "Voronoi_volume_A3": 14.9, "from_the_nearest_Mo_site_A": 1.71}, "Sb_to_that_A": 2.47, "host_atoms_well_off_their_sites": 4, "over_the_lowest_form_eV": {"r²SCAN": 0.84}}, {"form": "F", "Sb": {"height_A": 2.7, "neighbours_A": {"Mo": [2.47, 2.47, 2.76, 2.77, 2.77, 2.83, 2.83, 2.86, 2.88, 2.94, 2.94]}, "next_atom_beyond_those_A": 3.87, "Voronoi_volume_A3": 15.3, "from_the_nearest_Mo_site_A": 0.79, "Bader_charge_e": -0.54}, "Mo_atom_farthest_off_a_site": {"height_A": 0.23, "neighbours_A": {"Mo": [2.44, 2.64, 2.65, 2.68, 2.82, 2.87, 2.89, 2.95, 2.96, 2.97], "Sb": [2.47]}, "next_atom_beyond_those_A": 3.6, "Voronoi_volume_A3": 14.9, "from_the_nearest_Mo_site_A": 1.71}, "Sb_to_that_A": 2.47, "host_atoms_well_off_their_sites": 4, "over_the_lowest_form_eV": {"r²SCAN": 0.85}}], "lowest_form_over_the_lowest_state_of_Sb_here_eV": {"r²SCAN": 1.1, "PBEsol": 1.08, "RPBE": 1.03}, "main_hops": [{"hop": 1, "between_forms": ["E", "C"], "atoms_that_move_A": [["Sb", 2.45], ["Mo", 2.39]], "Sb_at_the_top": {"height_A": 2.64, "neighbours_A": {"Mo": [2.57, 2.58, 2.61, 2.63, 2.65, 2.71, 2.79]}, "next_atom_beyond_those_A": 3.18, "Voronoi_volume_A3": 16.7, "Bader_charge_e": -0.47}, "top_over_its_two_ends_eV": {"r²SCAN": [0.72, 1.54]}, "top_over_the_lowest_form_eV": {"r²SCAN": 1.57}}, {"hop": 2, "between_forms": ["F", "A"], "atoms_that_move_A": [["Sb", 2.45], ["Mo", 2.41]], "Sb_at_the_top": {"height_A": 2.66, "neighbours_A": {"Mo": [2.56, 2.57, 2.62, 2.63, 2.66, 2.74, 2.75]}, "next_atom_beyond_those_A": 3.15, "Voronoi_volume_A3": 16.6, "Bader_charge_e": -0.48}, "top_over_its_two_ends_eV": {"r²SCAN": [0.73, 1.58]}, "top_over_the_lowest_form_eV": {"r²SCAN": 1.58}}, {"hop": 3, "between_forms": ["A", "F"], "atoms_that_move_A": [["Sb", 2.47], ["Mo", 2.41]], "Sb_at_the_top": {"height_A": 2.73, "neighbours_A": {"Mo": [2.57, 2.58, 2.61, 2.62, 2.66, 2.74, 2.75]}, "next_atom_beyond_those_A": 3.19, "Voronoi_volume_A3": 16.7, "Bader_charge_e": -0.47}, "top_over_its_two_ends_eV": {"r²SCAN": [1.58, 0.73]}, "top_over_the_lowest_form_eV": {"r²SCAN": 1.58}}, {"hop": 4, "between_forms": ["E", "C"], "atoms_that_move_A": [["Sb", 2.49], ["Mo", 2.4]], "Sb_at_the_top": {"height_A": 2.67, "neighbours_A": {"Mo": [2.57, 2.58, 2.61, 2.62, 2.66, 2.71, 2.78, 3.19, 3.21, 3.23, 3.29]}, "next_atom_beyond_those_A": 3.85, "Voronoi_volume_A3": 16.8, "Bader_charge_e": -0.47}, "top_over_its_two_ends_eV": {"r²SCAN": [0.74, 1.56]}, "top_over_the_lowest_form_eV": {"r²SCAN": 1.58}}], "lowest_route_along_[1-10]": {"hops_in_a_repeat": 2, "repeat_A": {"[1-10]": 4.46, "[11-2]": 0.0}, "highest_hop": 4, "migration_barrier_eV": {"r²SCAN": 1.58, "PBEsol": 1.61, "RPBE": 1.46}}, "lowest_route_along_[11-2]": {"hops_in_a_repeat": 2, "repeat_A": {"[1-10]": 2.23, "[11-2]": 3.86}, "highest_hop": 3, "migration_barrier_eV": {"r²SCAN": 1.58, "PBEsol": 1.61, "RPBE": 1.46}}}], "result": {"in the perfect crystal": {"carried_in_r²SCAN_by": "Sb in place of Mo, with one Mo vacancy", "activation_energy_eV": {"r²SCAN": 4.18, "PBEsol": 4.02, "RPBE": 3.74}}, "along [1-10]": {"carried_in_r²SCAN_by": "Sb in place of Mo, with one Mo vacancy", "activation_energy_eV": {"r²SCAN": 2.04, "PBEsol": 1.77, "RPBE": 1.75}}, "along [11-2]": {"carried_in_r²SCAN_by": "Sb in place of Mo, with one Mo vacancy", "activation_energy_eV": {"r²SCAN": 2.04, "PBEsol": 1.77, "RPBE": 1.75}}, "segregation_energy_eV_negative_if_bound": {"r²SCAN": -1.18, "PBEsol": -1.03, "RPBE": -1.09}, "easiest_top_over_the_lowest_state_in_the_perfect_crystal_eV": {"r²SCAN": 0.86, "PBEsol": 0.74, "RPBE": 0.66}, "easiest_direction_less_the_perfect_crystal_eV": {"r²SCAN": -2.14, "PBEsol": -2.25, "RPBE": -1.99}, "agreement": "The methods agree on the sign. In r²SCAN, PBEsol and RPBE the activation energy is lower along the boundary. They span 0.26 eV, or 12% of the largest.", "with_the_segregation_energy_counted": {"about": "That difference plus the segregation energy is the change in the activation energy of the flux of Sb, while it's dilute and in equilibrium with the perfect crystal. A strongly bound one soon fills its sites, and then gains less.", "easiest_direction_less_the_perfect_crystal_eV": {"r²SCAN": -3.32, "PBEsol": -3.28, "RPBE": -3.08}, "agreement": "The methods agree on the sign. In r²SCAN, PBEsol and RPBE that flux has a lower activation energy along the boundary. They span 0.24 eV, or 7% of the largest."}, "log10_rates": {"about": "The common logarithm of (kT/h) exp(−E/kT), per second, with that activation energy as E. The prefactor is assumed, and entropies and correlation are left out, so it may be off by a few powers of ten.", "at_100_C": {"easiest direction": {"r²SCAN": -14.7, "PBEsol": -11.0, "RPBE": -10.7, "spread": 4.0}, "perfect crystal": {"r²SCAN": -43.6, "PBEsol": -41.4, "RPBE": -37.6, "spread": 6.0}}, "at_400_C": {"easiest direction": {"r²SCAN": -2.1, "PBEsol": -0.1, "RPBE": 0.0, "spread": 2.1}, "perfect crystal": {"r²SCAN": -18.1, "PBEsol": -17.0, "RPBE": -14.9, "spread": 3.2}}}}, "structures": {"of": "Sb in place of Mo, with one Mo vacancy, at the boundary, relaxed in r²SCAN", "cell_A": [[8.9117, 0.0, 0.0], [4.4559, 7.7178, 0.0], [0.0, 0.0, 27.8113]], "boundary_at_z_A": 13.91, "symbols": "Mo Mo Mo Mo Mo Mo Mo Mo Mo Mo Mo Mo Mo Mo Mo Mo Mo Mo Mo Mo Mo Mo Mo Mo Mo Mo Mo Mo Mo Mo Mo Mo Mo Mo Mo Mo Mo Mo Mo Mo Mo Mo Mo Mo Mo Mo Mo Mo Mo Mo Mo Mo Mo Mo Mo Mo Mo Mo Mo Mo Mo Mo Mo Mo Mo Mo Mo Mo Mo Mo Mo Mo Mo Mo Mo Mo Mo Mo Mo Mo Mo Mo Mo Mo Mo Mo Mo Mo Mo Mo Mo Mo Mo Mo Mo Mo Mo Mo Mo Mo Mo Mo Mo Mo Mo Mo Mo Mo Mo Mo Mo Mo Mo Mo Mo Mo Mo Mo Sb", "lowest_form_A": [[3.34, 1.93, 0.01], [1.06, 0.78, 1.22], [5.52, 3.34, 1.92], [5.62, 3.09, 25.91], [1.17, 0.51, 26.6], [5.57, 5.79, 0.01], [3.29, 4.64, 1.22], [7.74, 7.2, 1.92], [7.85, 6.95, 25.91], [3.4, 4.37, 26.6], [7.8, 1.93, 0.01], [5.51, 0.78, 1.22], [9.97, 3.34, 1.92], [10.08, 3.09, 25.91], [5.63, 0.51, 26.6], [10.03, 5.79, 0.01], [7.74, 4.64, 1.22], [12.2, 7.2, 1.92], [12.31, 6.95, 25.91], [7.85, 4.37, 26.6], [3.28, 2.06, 2.86], [1.06, 0.76, 3.8], [5.51, 3.34, 4.69], [3.28, 2.05, 5.6], [1.05, 0.76, 6.53], [5.5, 3.33, 7.44], [3.28, 2.04, 8.35], [1.04, 0.75, 9.27], [5.5, 3.33, 10.16], [3.27, 2.04, 11.08], [1.03, 0.73, 12.01], [5.48, 3.32, 12.86], [3.26, 2.03, 13.78], [7.75, 4.58, 14.75], [3.4, 1.89, 16.61], [5.66, 3.12, 17.82], [1.17, 0.52, 18.51], [3.42, 1.82, 19.46], [5.63, 3.11, 20.41], [1.18, 0.52, 21.29], [3.41, 1.81, 22.21], [5.63, 3.09, 23.13], [1.17, 0.52, 24.03], [3.4, 1.8, 24.96], [5.51, 5.92, 2.86], [3.29, 4.63, 3.8], [7.74, 7.2, 4.69], [5.51, 5.91, 5.61], [3.28, 4.62, 6.53], [7.74, 7.2, 7.44], [5.5, 5.91, 8.35], [3.28, 4.62, 9.27], [7.73, 7.18, 10.16], [5.49, 5.9, 11.12], [3.28, 4.62, 12.0], [7.71, 7.19, 12.86], [5.48, 5.9, 13.89], [7.79, 7.18, 15.38], [3.32, 4.69, 14.87], [5.62, 5.74, 16.67], [7.86, 6.94, 17.81], [3.41, 4.41, 18.49], [5.6, 5.7, 19.43], [7.86, 6.96, 20.41], [3.41, 4.39, 21.29], [5.62, 5.67, 22.2], [7.86, 6.95, 23.13], [3.4, 4.38, 24.03], [5.63, 5.66, 24.96], [7.74, 2.06, 2.86], [5.51, 0.76, 3.8], [9.96, 3.34, 4.69], [7.74, 2.05, 5.61], [5.51, 0.76, 6.52], [9.96, 3.33, 7.44], [7.74, 2.04, 8.36], [5.51, 0.75, 9.29], [9.96, 3.32, 10.17], [7.73, 2.05, 11.1], [5.5, 0.75, 11.99], [9.99, 3.29, 12.88], [7.77, 2.02, 13.83], [0.98, 0.65, 14.89], [5.51, 3.24, 15.38], [7.88, 1.96, 16.76], [10.09, 3.1, 17.83], [5.64, 0.53, 18.56], [7.87, 1.79, 19.46], [10.1, 3.1, 20.41], [5.64, 0.52, 21.27], [7.86, 1.8, 22.21], [10.09, 3.09, 23.13], [5.63, 0.52, 24.03], [7.86, 1.8, 24.96], [9.97, 5.92, 2.86], [7.74, 4.62, 3.8], [12.19, 7.2, 4.69], [9.96, 5.91, 5.61], [7.74, 4.62, 6.53], [12.18, 7.2, 7.44], [9.96, 5.9, 8.36], [7.73, 4.62, 9.26], [12.19, 7.18, 10.19], [9.95, 5.89, 11.1], [7.73, 4.6, 12.02], [12.17, 7.19, 12.94], [9.98, 5.84, 13.82], [10.04, 3.26, 15.41], [10.02, 5.68, 16.74], [12.33, 6.98, 17.47], [7.86, 4.4, 18.61], [10.12, 5.69, 19.45], [12.33, 6.96, 20.32], [7.86, 4.39, 21.29], [10.1, 5.67, 22.21], [12.31, 6.95, 23.12], [7.86, 4.38, 24.03], [10.09, 5.66, 24.96], [6.02, 0.41, 15.35]], "top_of_the_easiest_route_A": [[3.34, 1.93, 0.01], [1.06, 0.78, 1.22], [5.52, 3.34, 1.92], [5.62, 3.09, 25.91], [1.17, 0.51, 26.6], [5.57, 5.79, 0.01], [3.29, 4.64, 1.22], [7.74, 7.2, 1.92], [7.85, 6.95, 25.91], [3.4, 4.37, 26.6], [7.8, 1.93, 0.01], [5.51, 0.78, 1.22], [9.97, 3.34, 1.92], [10.08, 3.09, 25.91], [5.63, 0.51, 26.6], [10.03, 5.79, 0.01], [7.74, 4.64, 1.22], [12.2, 7.2, 1.92], [12.31, 6.95, 25.91], [7.85, 4.37, 26.6], [3.29, 2.06, 2.87], [1.06, 0.77, 3.8], [5.52, 3.34, 4.7], [3.3, 2.06, 5.61], [1.06, 0.77, 6.54], [5.52, 3.34, 7.47], [3.33, 2.06, 8.37], [1.07, 0.75, 9.21], [5.53, 3.39, 10.31], [3.31, 2.0, 11.11], [3.39, 1.89, 13.98], [5.61, 3.14, 14.91], [1.16, 0.52, 15.83], [3.4, 1.83, 16.73], [5.62, 3.1, 17.64], [1.16, 0.53, 18.55], [3.39, 1.82, 19.46], [5.62, 3.1, 20.38], [1.16, 0.52, 21.3], [3.39, 1.8, 22.22], [5.62, 3.09, 23.13], [1.16, 0.52, 24.02], [3.4, 1.8, 24.96], [5.51, 5.92, 2.87], [3.29, 4.62, 3.8], [7.74, 7.2, 4.7], [5.52, 5.9, 5.61], [3.29, 4.62, 6.54], [7.75, 7.19, 7.43], [5.52, 5.88, 8.36], [3.3, 4.6, 9.29], [7.71, 7.17, 10.04], [5.54, 5.89, 11.1], [3.53, 4.4, 12.91], [8.22, 7.1, 12.48], [5.6, 5.69, 13.92], [7.82, 6.95, 14.98], [3.4, 4.39, 15.82], [5.62, 5.67, 16.74], [7.85, 6.97, 17.64], [3.39, 4.39, 18.56], [5.62, 5.67, 19.46], [7.85, 6.96, 20.38], [3.39, 4.38, 21.29], [5.62, 5.66, 22.22], [7.85, 6.95, 23.13], [3.39, 4.38, 24.02], [5.62, 5.66, 24.96], [7.74, 2.06, 2.87], [5.52, 0.77, 3.8], [9.97, 3.34, 4.7], [7.74, 2.06, 5.61], [5.52, 0.77, 6.54], [9.98, 3.34, 7.41], [7.71, 2.06, 8.36], [5.52, 0.76, 9.33], [9.97, 3.31, 9.99], [7.78, 2.0, 11.11], [5.58, 1.7, 12.52], [10.05, 3.25, 12.43], [7.82, 1.9, 13.98], [10.06, 3.11, 14.96], [5.61, 0.54, 15.75], [7.83, 1.83, 16.73], [10.07, 3.11, 17.65], [5.62, 0.53, 18.54], [7.84, 1.81, 19.46], [10.07, 3.1, 20.38], [5.62, 0.52, 21.29], [7.85, 1.8, 22.22], [10.08, 3.09, 23.13], [5.62, 0.52, 24.02], [7.85, 1.8, 24.96], [9.97, 5.92, 2.87], [7.75, 4.63, 3.8], [12.2, 7.2, 4.7], [9.97, 5.91, 5.61], [7.75, 4.62, 6.53], [12.2, 7.19, 7.43], [9.98, 5.93, 8.38], [7.75, 4.6, 9.28], [12.25, 7.18, 10.05], [10.01, 5.77, 11.18], [7.67, 4.4, 12.89], [11.86, 7.1, 12.51], [10.06, 5.61, 14.04], [12.31, 6.94, 14.99], [7.82, 4.4, 15.81], [10.07, 5.69, 16.72], [12.29, 6.97, 17.65], [7.85, 4.39, 18.56], [10.07, 5.67, 19.46], [12.3, 6.96, 20.38], [7.85, 4.38, 21.29], [10.08, 5.66, 22.21], [12.31, 6.95, 23.13], [7.85, 4.38, 24.02], [10.08, 5.66, 24.96], [1.13, 0.53, 12.66]]}, "run_times": ["search for forms and paths on the learned potential PET-MAD, 39 runs (119 to 129 atoms): 1 to 2,402 s each on 8 vCPUs (AMD EPYC, AMD EPYC 9755, Intel Xeon).", "search for forms and paths on the learned potential PET-MAD, 9 runs (119 to 121 atoms): 35 to 2,736 s each on 16 vCPUs (AMD EPYC, AMD EPYC 9755, Intel Xeon).", "force constants on the learned potential PET-MAD, from which DFT's optimiser starts, 28 runs (119 to 121 atoms): 36 to 262 s each on 8 vCPUs (AMD EPYC, AMD EPYC 9755, Intel Xeon).", "r²SCAN relaxations of forms, paths and saddles in the DFT code, 35 runs (119 to 121 atoms): 11 to 176 s each on one H100.", "r²SCAN single point, with a search for lower electronic states, in the DFT code, 26 runs (119 to 128 atoms): 34 to 66 s each on one H100.", "PBEsol stresses of the perfect crystal, for its lattice, in the DFT code (1 atoms): 5 s on 16 vCPUs (AMD EPYC).", "PBEsol single point, with a search for lower electronic states, in the DFT code, 14 runs (119 to 128 atoms): 19 to 30 s each on one H100.", "RPBE stresses of the perfect crystal, for its lattice, in the DFT code (1 atoms): 4 s on 16 vCPUs (AMD EPYC).", "RPBE single point, with a search for lower electronic states, in the DFT code, 14 runs (119 to 128 atoms): 16 to 29 s each on one H100.", "r²SCAN single point, with a search for lower electronic states, in the DFT code, 2 runs (120 to 128 atoms): 265 to 537 s each on 16 vCPUs (AMD EPYC).", "PBEsol single point, with a search for lower electronic states, in the DFT code, 2 runs (120 to 128 atoms): 143 to 201 s each on 16 vCPUs (AMD EPYC).", "RPBE single point, with a search for lower electronic states, in the DFT code, 2 runs (120 to 128 atoms): 108 to 193 s each on 16 vCPUs (AMD EPYC).", "r²SCAN relaxations of forms, paths and saddles in the DFT code, 7 runs (127 to 128 atoms): 372 to 1,111 s each on 8 vCPUs (AMD EPYC 9755)."]}